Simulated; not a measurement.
{"formula": "KYMgBr6", "space_group": "P-31c", "property": "orbital make-up of the electronic states", "method": {"name": "r²SCAN+rVV10, with Löwdin's projections of the states", "program": "our DFT code", "known_error": "In our tests on 61 crystals, our DFT code and VASP agreed within 0.05 eV on a centre and 1 point on a share nine times in ten, but another choice of orbitals often changes a share by 10 to 60% of itself, and typically moves a centre by 0.1 eV, or by 0.3 for an early metal's d and 0.7 for a metal's p."}, "notes": ["Our DFT code projects the states on free atoms' orbitals, made orthogonal by Löwdin's method, and our own script averages over energy, so counts and shares are approximate.", "A shell's centre is the mean energy of the middle 80% of its filled states, over all its element's atoms, and its marks are the means around their 10% and 90% points. Its count includes its share of the bonds, so a formally empty shell has one too.", "Energies are from the valence-band top, and states are counted down to −17 eV. A shell may have gaps between its marks, so its centre is a mean and needn't be a level. Weight in a distant band can pull a mark far out, and the centre too.", "The shares of the highest filled and the lowest empty state are means over any states that are degenerate with them. Those within 0.3 eV can differ, since a flatter band nearby can outweigh that state.", "The rest of the states lies in shells that aren't named, such as most elements' outer s, or in no orbital, as between the atoms. Most metals' empty p shells aren't projected on, so their neighbours' counts and shares take in part of that weight.", "The d shell of Y is wide enough to take in part of the neighbours' states, so its weight in the filled states can be too high.", "These states are calculated without spin–orbit coupling, which would split Br 4p.", "The remaining notes are on the crystal's structure and ground state.", "The gap of a halide in r²SCAN+rVV10 is typically 25 to 35% too narrow, by our tests."], "values": {"filled_shells": {"K 3p": {"electrons_per_atom": 6.0, "centre_eV": -11.57, "lower_mark_eV": -11.6, "upper_mark_eV": -11.5}, "Y 4d": {"electrons_per_atom": 1.6, "centre_eV": null, "lower_mark_eV": null, "upper_mark_eV": -0.7}, "Br 4p": {"electrons_per_atom": 5.6, "centre_eV": -1.1, "lower_mark_eV": -2.3, "upper_mark_eV": -0.2}}, "shares_within_0.3_eV_of_the_valence_band_top_percent": {"Br 4p": 98, "Y 4d": 1, "the rest": 1}, "shares_within_0.3_eV_of_the_conduction_band_bottom_percent": {"Y 4d": 79, "Br 4p": 8, "the rest": 13}, "shares_of_the_highest_filled_state_percent": {"Br 4p": 99, "Y 4d": 1}, "shares_of_the_lowest_empty_state_percent": {"Y 4d": 73, "Br 4p": 4, "the rest": 23}}, "structure": {"cell": {"a": 7.066, "c": 13.837}, "sites": [["K", "2b", 0, 0, 0], ["Y", "2c", "1/3", "2/3", 0.25], ["Mg", "2d", "2/3", "1/3", 0.25], ["Br", "12i", 0.0123, 0.3757, 0.6363]], "relaxed_in": "r²SCAN+rVV10", "starting_structure": "a calculated one from the Alexandria database"}, "ground_state": {"method": "r²SCAN+rVV10", "program": "our DFT code", "energy_above_hull_meV_per_atom": 21, "magnetic_order": "none"}, "notes_on_the_results": {"notes": ["Part of Y 4d lies far down, among the s bands, which pull its lower mark down to −12.9 eV, and can pull its centre too, which comes out at −2.70 eV, so neither is given as a value.", "The highest energy at which K 3p holds most of the states is −11.54 eV, and the next band begins 8.50 eV above that."]}, "run_times": {"this_property": ["Our DFT code, r²SCAN+rVV10 single point with density of states (18 atoms, 48 k-points, 324-point k-mesh for the density of states): 25 s on 16 vCPUs (Intel Xeon)."]}}